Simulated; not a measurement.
{"formula": "LiTlFeBr4", "space_group": "I-4", "property": "magnetic ground state among collinear orders", "method": {"name": "r²SCAN+U+rVV10 (U = 2.5 eV on Fe)", "program": "dft", "known_error": "On oxides and halides with a U in our tests, it told rightly whether a magnet has a net moment or is an antiferromagnet in 158 of 184, missed measured ordered moments by 0.3 μB on average, and gave an order to 10 of 11 that really have none. Its competing phases and elements may have used any of our builds. Put on one zero, their energies agreed within 0.13 meV per atom in nine of ten, but about one magnetic run in fifty ended in another state."}, "notes": ["The moments are spins alone, and a site's is that within a sphere whose radius is about 0.4 of its atom's shortest bond.", "The values with spin–orbit coupling rest on a further run, with no atom moved and the spins started along c. All the others leave it out.", "In our tests on five chlorides and bromides, the gap in r²SCAN with a U was up to 1.5 eV too narrow."], "caution": "Some of these results are doubtful; see the notes after them.", "values": {"magnetic_order": "antiferromagnetic", "kind_of_order_is_decided_in_this_method": true, "net_moment_μB_per_formula_unit": 0.0, "site_moments_μB": {"Fe": [3.58, -3.58], "Br": [0.04, -0.04]}, "with_spin_orbit": {"sizes_of_spin_moments_μB": {"Fe": 3.57}}, "without_it_on_the_same_k_points": {"sizes_of_spin_moments_μB": {"Fe": 3.58}}, "list_of_orders": [{"order": "the ground state's order (spins opposed in half of the Fe–Fe pairs at 6.57 Å and all at 7.17 Å)", "energy_meV_per_magnetic_atom": -0.5}, {"order": "spins opposed in half of the Fe–Fe pairs at 6.57 Å and half at 7.17 Å", "energy_meV_per_magnetic_atom": -0.3}, {"order": "spins opposed in all of the Fe–Fe pairs at 6.57 Å and none at 7.17 Å", "energy_meV_per_magnetic_atom": 0.0}, {"order": "parallel spins", "energy_meV_per_magnetic_atom": 0}]}, "structure": {"cell": {"a": 7.17, "c": 8.355}, "sites": [["Li", "2a", 0, 0, 0], ["Tl", "2b", 0, 0, 0.5], ["Fe", "2c", 0, 0.5, 0.25], ["Br", "8g", 0.1873, 0.2238, 0.1647]], "relaxed_in": "r²SCAN+U+rVV10 (U = 2.5 eV on Fe)", "starting_structure": "a calculated one from the Alexandria database"}, "ground_state": {"method": "r²SCAN+U+rVV10", "program": "dft", "energy_above_hull_meV_per_atom": 76}, "notes_on_the_results": {"notes": ["By their coarse meshes of k-points, the list's energies can be several meV off.", "The lowest orders that were compared lie within 1 meV per magnetic atom of each other, so in this method the crystal would order only below about 10 K, if at all, unless other pairs of spins couple more strongly.", "Spins are opposed in half of the Fe–Fe pairs at 6.57 Å and in all at 7.17 Å. The spins form alternating (110) layers, 5.1 Å apart. With its spins parallel, the net moment is 4.00 μB per formula unit, which counts the spin outside the spheres too.", "This is the lowest state found from nine collinear starts. The list's distances and energies, per Fe, are from rougher runs with fewer k-points, on the structure relaxed from parallel spins. With the full k-points, and relaxed only where that promised a gain, this state lies 0.5 meV per Fe below parallel spins. Relaxing this order promised next to no gain, so its structure is the one to which the parallel start relaxed. The list leaves out the state without moments, which lies at +4409.", "The electrons with a U may settle in several states, and this is the lowest that a search found in this cell. A run that starts from free atoms' orbitals, with high parallel spins, ends instead in another insulating state. That lies 18 meV per atom above the lowest state that a search of the orbitals finds, with both on a starting guess that a learned potential had relaxed and DFT hadn't."]}}